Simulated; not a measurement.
{"formula": "KTl(CN)4", "space_group": "I4_1/a", "property": "Bader charges", "method": {"name": "r²SCAN, with Bader's analysis of the density", "program": "our DFT code", "known_error": "In our tests on over 100 crystals, our DFT code's and VASP's mean charges of an element differed by 0.01 e in the median, and by about 0.3 e at most, in perchlorates, where our DFT code's match a calculation with all the electrons."}, "notes": ["A Bader charge is not an oxidation state: in a salt it's usually smaller, and in an alloy it also counts how the atoms share the space.", "Our own script averages the atoms' charges, and gives any maximum of the density on a bond between two like atoms of a non-metal or metalloid to those atoms.", "The values leave out spin–orbit coupling.", "The remaining notes are on the crystal's structure and ground state.", "The gap in r²SCAN is typically 20 to 30% too narrow, by our tests."], "values": {"mean_charges_e": {"K": 0.91, "Tl": 1.32, "C": 0.82, "N": -1.38}, "mean_basin_volumes_Å3": {"K": 22.4, "Tl": 20.3, "C": 13.3, "N": 22.7}}, "structure": {"origin_choice": 2, "cell": {"a": 7.484, "c": 14.771}, "sites": [["K", "4a", 0, 0.25, 0.125], ["Tl", "4b", 0, 0.25, 0.625], ["C", "16f", 0.1537, 0.0653, 0.7105], ["N", "16f", 0.2179, 0.0149, 0.0053]], "relaxed_in": "r²SCAN", "starting_structure": "a measured one from the Crystallography Open Database"}, "ground_state": {"method": "r²SCAN", "program": "our DFT code", "energy_above_hull_meV_per_atom": 493, "magnetic_order": "none"}, "notes_on_the_results": {"notes": ["The basins leave out 10% of the cell, where the density is under 0.001 electrons per bohr³."]}, "run_times": {"this_property": ["Our DFT code, r²SCAN single point with Bader charges (20 atoms, 5×5×5 k-mesh): 13 s on 16 vCPUs (Intel Xeon)."]}}